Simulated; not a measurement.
{"formula": "LiYO2", "space_group": "P2_1/c", "property": "lattice thermal conductivity", "of": {"temperature_K": 300}, "method": {"name": "the phonons' Boltzmann equation with three-phonon, four-phonon and isotope scattering, and wave-like tunnelling between branches, on forces from r²SCAN", "program": "The DFT code, phono3py 4.13 and FourPhonon 1.3, with our own scripts for the force constants", "known_error": "In our test of r²SCAN near 300 K on 44 crystals that are bonded in three dimensions, it lay typically 13% above single crystals' measured values and 50% above polycrystals', and one in ten was off by a factor of 2."}, "notes": ["The conductivity is a mean over directions, for the perfect lattice as it is at 0 K, whether or not that survives to this temperature.", "The force constants were fitted to the forces in 86 randomly displaced supercells, with Born charges found by perturbation theory with r²SCAN.", "The strongest bonds set the cubic forces' share, which says little of a loosely held atom.", "The carriers' medians are weighted by the heat that each mode carries, and that of the free path needn't be the product of the other two. These medians follow whichever modes still carry the heat, so more scattering can raise them.", "Branches are counted from the lowest at each wavevector.", "The phonons' mesh has 441 wavevectors, and a listed mode's share of the heat is that of all its equivalent wavevectors together. The modes nearest Γ also stand for the longer waves that the mesh misses, so their shares, and those of the lowest frequencies, depend on the mesh.", "Tunnelling between branches is in the conductivity, and is left out of the shares of the heat and of the medians.", "Wavevectors q are in the reciprocal axes of the conventional cell.", "The remaining notes are on the crystal's structure and ground state.", "A real form can lie above another if it is made at high pressure or temperature. DFT can also misrank two forms, as r²SCAN puts rutile above anatase, and hcp Co above bcc.", "The gap in r²SCAN is typically 20 to 30% too narrow, by our tests."], "caution": "The crystal's structure or ground state is in some doubt; see the notes after the results.", "values": {"conductivity_W_per_m_K": 7.1, "conductivity_by_axis_W_per_m_K": {"a": 7.4, "b": 7.0, "c": 6.3}, "principal_conductivities_W_per_m_K": [6.3, 7.0, 7.9], "isotopically_pure_conductivity_W_per_m_K": 7.1, "conductivity_in_100_nm_grains_W_per_m_K": 4.9, "conductivity_by_axis_within_one_100_nm_grain_W_per_m_K": {"a": 5.2, "b": 4.8, "c": 4.5}, "frequency_below_which_heat_is_carried_in_100_nm_grains_cm-1": {"50%": 92, "90%": 269}, "percent_of_heat_by_the_lowest_three_branches_in_100_nm_grains": 64, "lattice_thermal_diffusivity_mm2_per_s": 2.8, "isochoric_heat_capacity_MJ_per_m3_K": 2.51, "heat_carriers": {"median_free_path_nm": 34, "median_speed_km_per_s": 3.3, "median_lifetime_ps": 10, "percent_of_heat_capacity_that_carries_half_the_heat": 0.96}, "frequency_below_which_heat_is_carried_cm-1": {"50%": 72, "90%": 207}, "percent_of_heat_by_frequency_cm-1": {"0 to 50": 28, "50 to 100": 42, "100 to 150": 13, "150 to 200": 7, "200 to 250": 3, "250 to 300": 2, "300 to 350": 2, "over 350": 4}, "percent_of_heat_by_branch": {"1": 22, "2": 30, "3": 22, "4": 3, "5": 3, "6": 2, "7 to 48": 16}, "modes_that_carry_the_most_heat": [{"branch": 3, "at": "q = (0, 1/9, 0)", "equivalent_wavevectors": 2, "frequency_cm-1": 42, "speed_km_per_s": 6.8, "lifetime_ps": 31, "percent_of_heat": 2.7}, {"branch": 3, "at": "q = (1/7, 0, 0)", "equivalent_wavevectors": 2, "frequency_cm-1": 67, "speed_km_per_s": 7.4, "lifetime_ps": 18, "percent_of_heat": 2.6}, {"branch": 1, "at": "q = (1/7, 0, −1/7)", "equivalent_wavevectors": 2, "frequency_cm-1": 31, "speed_km_per_s": 3.4, "lifetime_ps": 84, "percent_of_heat": 2.6}, {"branch": 2, "at": "q = (1/7, 0, −1/7)", "equivalent_wavevectors": 2, "frequency_cm-1": 32, "speed_km_per_s": 3.6, "lifetime_ps": 66, "percent_of_heat": 2.4}, {"branch": 2, "at": "q = (0, 1/9, 1/7)", "equivalent_wavevectors": 4, "frequency_cm-1": 40, "speed_km_per_s": 3.8, "lifetime_ps": 36, "percent_of_heat": 2.3}, {"branch": 3, "at": "q = (1/7, 1/9, −1/7)", "equivalent_wavevectors": 4, "frequency_cm-1": 66, "speed_km_per_s": 6.0, "lifetime_ps": 14, "percent_of_heat": 2.2}, {"branch": 3, "at": "q = (1/7, 1/9, 0)", "equivalent_wavevectors": 4, "frequency_cm-1": 76, "speed_km_per_s": 6.8, "lifetime_ps": 10, "percent_of_heat": 2.1}, {"branch": 2, "at": "q = (0, 1/9, 0)", "equivalent_wavevectors": 2, "frequency_cm-1": 22, "speed_km_per_s": 3.6, "lifetime_ps": 84, "percent_of_heat": 2.1}], "heat_capacity_weighted_anharmonic_linewidth_percent_of_frequency": 2.1, "cubic_forces_at_classical_thermal_displacements_percent_of_harmonic": 16, "four_phonon_percent_of_heat_carrying_phonons_scattering": 4, "tunnelling_percent_of_conductivity": 7}, "structure": {"cell": {"a": 6.2, "b": 6.099, "c": 6.31, "beta": 119.65}, "sites": [["Li", "4e", 0.203, 0.1596, 0.4259], ["Y", "4e", 0.2693, 0.6321, 0.5254], ["O", "4e", 0.0487, 0.6063, 0.7371], ["O", "4e", 0.4839, 0.1772, 0.1458]], "relaxed_in": "r²SCAN", "starting_structure": "a calculated one from the Materials Project"}, "ground_state": {"method": "r²SCAN", "program": "dft", "energy_above_hull_meV_per_atom": 15, "magnetic_order": "none"}, "notes_on_the_results": {"notes": ["The direction of the lowest principal value lies 5° from c.", "The conductivity would be 4% higher without four-phonon scattering, and 1% lower in the relaxation-time approximation.", "Our own correction for the longest sound waves, which phono3py's mesh samples poorly, gives 14% of the conductivity.", "The grains' walls are taken to scatter every phonon. The conductivity in grains includes 0.49 W/(m K) of tunnelling, which was calculated again with the walls' scattering added to the modes' widths. The values by axis within one grain include tunnelling.", "Tunnelling isn't calculated again for the mean values without four-phonon scattering and with one isotope of each element, but is held at 0.49 W/(m K).", "By the fitted force constants, the lowest optical mode at Γ is 119 cm⁻¹, with 72% of its kinetic energy on Y and 19% on Li; and the lowest mode of the waves that double the cell, at q = (1/2, 0, 1/2), is 78 cm⁻¹, with 74% of its kinetic energy on Y and 17% on O. A mode can be low because its atoms are heavy, so these shares needn't show which atom is held most loosely.", "A separate calculation of its harmonic spectrum, by frozen waves, found no imaginary mode at its own wavevectors.", "The remaining notes are on the crystal's structure and ground state.", "The crystal lies 15 meV per atom above another structure of this formula, one built by analogy with a form of LiDyO₂, in space group Pnma."]}, "run_times": {"this_property": ["Drawing of randomly displaced supercells: 1 s on 4 vCPUs (AMD EPYC).", "r²SCAN single point, 46 runs: from 7 s (80 atoms, 4 k-points) to 13 s (80 atoms, 2×2×2 k-mesh) on 16 vCPUs, summing to 6.8 min.", "r²SCAN single point, 44 runs: from 7 s (64 atoms, 2 k-points) to 25 s (48 atoms, 2×2×2 k-mesh) on 4 vCPUs (AMD EPYC), summing to 10 min.", "r²SCAN DFPT permittivity and Born charges with their ground state (16 atoms, 48 k-points, further k-points of its own for the field's response): 17 s on 16 vCPUs (AMD EPYC).", "phono3py and FourPhonon, phonon Boltzmann transport with three-phonon scattering and randomly sampled four-phonon processes, after a fit of force constants to given forces (16 atoms, 441 three-phonon q-points): 7.3 min on 16 vCPUs (AMD EPYC).", "Together these used 4.5 vCPU-hours."]}}